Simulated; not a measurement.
{"formula": "Tl3AsS4", "space_group": "Pnma", "property": "the gap in a hybrid whose share of exact exchange follows the crystal's screening", "method": {"name": "a dielectric-dependent hybrid, starting from the crystal as relaxed in r²SCAN+rVV10", "program": "dft", "run_in": "DD-r²SCANH with spin–orbit coupling", "in_general": "DD-r²SCANH is r²SCAN with a share 1/ε∞ of exact exchange at every range. Elements beyond Ni bring spin–orbit coupling, except beside some lanthanides. Zero-point motion, narrowing wide gaps by up to 1 eV, is omitted. Allowing for both, over 39 solids (Riemelmoser et al., 2026, Nat. Commun. 17, 8323) its mean error was 0.1 eV for gaps under 4.5 eV and 0.4 above. HSE06 rivals it only below 2 eV. The DFT code gives the permittivity and the levels, and our own scripts find the band edges among them.", "caveats": ["This hybrid has no fitted number, but its authors chose r²SCAN as its base by agreement with measured band gaps, and this crystal may have been among those compared."]}, "values": {"band_gap_by_DD-r²SCANH_in_eV": 2.37, "excess_of_the_least_direct_gap_over_the_band_gap_by_DD-r²SCANH_in_eV": 0.05, "electronic_permittivity_by_r²SCAN": 6.96}, "structure": {"cell": {"a": 8.889, "b": 10.781, "c": 9.083}, "sites": [["Tl", "4c", 0.1121, 0.25, 0.1098], ["Tl", "8d", 0.0633, 0.5485, 0.3045], ["As", "4c", 0.2187, 0.25, 0.5271], ["S", "4c", 0.1936, 0.25, 0.7674], ["S", "4c", 0.494, 0.25, 0.0674], ["S", "8d", 0.1565, 0.5854, 0.9644]], "relaxed_in": "r²SCAN+rVV10", "starting_structure": "a measured one from the Crystallography Open Database"}, "notes_on_the_results": {"notes": ["The DFT code calculated the crystal as relaxed in r²SCAN+rVV10, with no atom moved, in the dielectric-dependent hybrid DD-r²SCANH, which here is r²SCAN with 14.4% exact exchange at every range.", "That share is the inverse of the electronic permittivity, which by perturbation theory in r²SCAN is 6.96, the mean of the principal values 6.76, 7.05 and 7.07.", "Band gap in DD-r²SCANH, with spin–orbit coupling: 2.37 eV, indirect, from the zone-boundary point k = (0, 0, 0.5) to a point near k = (0.21, 0, 0). The least direct gap is 2.42 eV, at a point near k = (0, 0, 0.22). Without the coupling the band gap is 2.47 eV. The change that the coupling makes was found on a coarser k-mesh. Here k is in the reciprocal axes of the conventional cell."]}, "run_times": {"this_calculation": ["r²SCAN DFPT permittivity and Born charges with their ground state (32 atoms, 3×3×3 k-mesh, further k-points of its own for the field's response): 83 s on 16 vCPUs (AMD EPYC).", "r²SCAN-based global hybrid single point with band energies, 2 runs (32 atoms): 3.1 min (4 k-points, bands at 6 k-points) and 21 min (12 k-points, bands at 8 k-points) on 32 vCPUs (Intel Xeon).", "r²SCAN+SOC single point with band energies (32 atoms, 8 k-points, with a search for the band edges over many further k-points): 37 s on 16 vCPUs (AMD EPYC).", "r²SCAN-based global hybrid+SOC single point with band energies (32 atoms, 4 k-points, bands at 4 k-points): 3.9 h on 16 vCPUs (Intel Xeon).", "Together these used 77 vCPU-hours."]}}